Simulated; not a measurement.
{"title": "The binding of Mn–N pairs in Mo", "host": {"structure": "body-centred cubic", "space_group": "Im-3m (229)", "sites_in_the_supercell": 108, "its_shortest_side_Å": 13.4}, "method": "Plane-wave PAW DFT in VASP 6.6.1, at 0 K and with no zero-point energy, in one periodic supercell of the ideal crystal. The learned potential PET-MAD proposed starts, and r²SCAN relaxed them. PBEsol and RPBE are single points on those structures, scaled to each one's own volume, and might themselves prefer others. All three share r²SCAN's corrections for a denser k-mesh and for elastic images. Relaxations were at a fixed lattice, at 420 eV on a 2×2×2 Γ-centred mesh. The pairs' began shaken, and any symmetry that they nearly ended with was then made exact. The guests' values are from final single points at 500 eV, on a 3×3×3 Γ-centred mesh, with Gaussian smearing of 0.2 eV extrapolated to none. The denser mesh is 5×5×5 Γ-centred, with r²SCAN's density held, so VASP warns of its stress and forces, which aren't used. The potential relaxed 37 placings of the pair, and r²SCAN 3 of those: the nearest few, and the potential's lowest. So a lower form, or a bound one further apart, can have been missed. Sites are compared without the correction for images, with a replaced atom going to the bulk. Alone, Mn was relaxed with spin. The pairs were relaxed with spin, from one set of starting moments. A run with spin began with a few cycles of PBEsol+U, which aren't meant to converge, so that its moments started full. No value has a U.", "definitions": "A binding energy is the total energy of the two lone guests' cells, less that of the pair's cell and the perfect one, so it's positive where they attract. It's corrected for each cell's elastic energy with its periodic images, by point dipoles in an anisotropic continuum, from r²SCAN's stresses and stiffness in all three methods. Each guest is on the site that r²SCAN found lowest for it alone, of those listed as tried, and may shift in a pair. Only the lowest place of each sort is given, and another, such as a second kind of void, can lie within 0.03 eV. The host lacks only the atoms that the guests replace. No further vacancy, antisite or third guest takes part, and nothing precipitates, though any of those may lie far lower. Spins are collinear, with no spin–orbit coupling. A relaxation volume is that by which the free crystal would swell, and a moment is that in the atom's own sphere. A guest's neighbours are the host's atoms up to 0.35 Å beyond its nearest. A lone guest's offset of under 0.1 Å from its site may only be left from a shaken start.", "lab_check": "Pairs of a substitutional and an interstitial guest missed our mark against measurements. For O with Ti, V and Ta in Nb, r²SCAN binds too weakly by 0.19, 0.14 and 0.24 eV (27, 25 and 80%), so its mean error is 37% of their mean binding, where the mark was 30%. The signs and the order are right. Those measurements (Lauf and Altstetter, Acta Metall. 27, 1979) rest on a model of trapping in alloys of a few per cent. No other host, and no interstitial but O, was checked.", "known_errors": "The cell's size is probably the largest error. Going from 108 to 256 atoms moved r²SCAN's binding energy of the closest pair by 0.004 eV (2%) for Al–Al in Cu and 0.005 (10%) for Cu–Cu in Al, but by 0.08 (48%) for Ti–O in Al, whose greatest fell by 0.06 (60%). So one of under about 0.1 eV may be the cell's, even where the methods agree. Relaxing at the coarser settings can leave 0.02 eV, which is 20% of a weak binding of 0.1 eV. In five cases, denser meshes moved r²SCAN's by up to 0.024 eV (at most 14% of a case's largest), and the other two methods', with the shared correction, by up to 0.04 (at most 42%). In two, a higher cutoff with harder datasets moved them by up to 0.008 eV (5%). Those tests moved a lone guest's relaxation volume by up to 1.3 Å³ (20%). A harder search with the same potential, from another seed, found no lower pair in 6 of 6 cases. All these tests were in Al or Cu, but for one of the self-consistent mesh in Mo. Halving the smearing moves a binding energy by 0.005 eV on average (5% of a weak one), and by up to 0.025. No second code has repeated these values.", "host's_volume_per_atom_Å³": {"r²SCAN": 15.7, "PBEsol": 15.36, "RPBE": 16.04}, "lone_guests_in_r²SCAN": {"Mn": {"site": "in place of Mo", "neighbours_Å": "8 Mo at 2.75", "off_its_site_Å": 0.0, "Bader_charge": 0.26, "moment_μB": 3.44, "relaxation_volume_Å³": -1.6, "principal_elastic_dipoles_eV": [-2.8, -2.8, -2.8]}, "N": {"site": "between the sites", "other_sites_tried_eV_above_it": {"off-centre in a vacancy of Mo": 1.09}, "neighbours_Å": "2 Mo at 1.94, 4 Mo at 2.19", "Bader_charge": -1.51, "relaxation_volume_Å³": 8.0, "principal_elastic_dipoles_eV": [6.7, 6.7, 27.5]}}, "pairs": [{"distance_Å": 1.85, "binding_energy_eV": {"r²SCAN": 0.776, "PBEsol": 0.978, "RPBE": 0.775}, "of_which_the_corrections_eV": {"for_images": -0.022, "to_the_densest_mesh": -0.007}, "r²SCAN": {"shared_neighbours": 4, "change_in_relaxation_volume_Å³": -2.5, "host's_largest_move_Å": 0.3, "Mn": {"neighbours_Å": "4 Mo at 2.60, 1 Mo at 2.81, 4 Mo at 2.90", "off_its_site_Å": 0.37, "Bader_charge": 0.32, "moment_μB": 3.0}, "N": {"neighbours_Å": "1 Mo at 1.98, 4 Mo at 2.17", "Bader_charge": -1.5, "moment_μB": -0.03}}}, {"distance_Å": 2.16, "binding_energy_eV": {"r²SCAN": 0.194, "PBEsol": 0.097, "RPBE": 0.142}, "of_which_the_corrections_eV": {"for_images": -0.007, "to_the_densest_mesh": 0.009}, "r²SCAN": {"shared_neighbours": 4, "change_in_relaxation_volume_Å³": 0.4, "host's_largest_move_Å": 0.35, "Mn": {"neighbours_Å": "4 Mo at 2.77, 2 Mo at 2.79, 2 Mo at 2.89, 2 Mo at 3.05", "off_its_site_Å": 0.08, "Bader_charge": 0.43, "moment_μB": 3.52}, "N": {"neighbours_Å": "2 Mo at 1.92, 3 Mo at 2.18", "Bader_charge": -1.51, "moment_μB": -0.02}}}, {"distance_Å": 3.52, "binding_energy_eV": {"r²SCAN": 0.153, "PBEsol": 0.097, "RPBE": 0.114}, "of_which_the_corrections_eV": {"for_images": -0.005, "to_the_densest_mesh": 0.01}, "r²SCAN": {"shared_neighbours": 2, "change_in_relaxation_volume_Å³": 0.2, "host's_largest_move_Å": 0.37, "Mn": {"neighbours_Å": "2 Mo at 2.74, 2 Mo at 2.76, 4 Mo at 2.77", "off_its_site_Å": 0.03, "Bader_charge": 0.27, "moment_μB": 3.52}, "N": {"neighbours_Å": "2 Mo at 1.94, 2 Mo at 2.17, 2 Mo at 2.20", "Bader_charge": -1.51, "moment_μB": 0.01}}}], "greatest_binding_energy_of_these_eV": {"r²SCAN": 0.776, "PBEsol": 0.978, "RPBE": 0.775}, "the_methods'_agreement": {"the_closest_form": "attracts in r²SCAN, PBEsol and RPBE", "each_method's_lowest_form": "attracts in r²SCAN, PBEsol and RPBE", "methods_that_prefer_another_form_than_r²SCAN's_by_over_0.02_eV": "none"}, "pairing_constant": {"about": "The number of pairs over the product of the lone guests' numbers, all three counted per host atom, in a dilute solution at equilibrium. It's summed over the listed forms that bind, each by its number of orientations, and has no vibrational or magnetic entropy, so it's good only to an order of magnitude at best. It's less sure where a lone guest rattles on its site, as F does in Cu, whose 24 orientations could as well count as one. The guests may not move fast enough to reach it.", "log10_at_100_°C": {"r²SCAN": 10.8, "PBEsol": 13.5, "RPBE": 10.8}, "log10_at_400_°C": {"r²SCAN": 6.1, "PBEsol": 7.6, "RPBE": 6.1}}, "atoms_near_r²SCAN's_lowest_pair_Å": "Mn 0.00 0.00 0.00; N 0.00 -1.85 0.00; Mo 0.00 -3.83 0.00; Mo -1.53 -1.93 1.53; Mo 1.53 -1.93 -1.53; Mo 1.53 -1.93 1.53; Mo -1.53 -1.93 -1.53; Mo 1.61 1.25 1.61; Mo -1.61 1.25 1.61; Mo -1.61 1.25 -1.61; Mo 1.61 1.25 -1.61; Mo 0.00 2.81 0.00; Mo 3.14 -0.34 0.00; Mo -3.14 -0.34 0.00; Mo 0.00 -0.34 3.14; Mo 0.00 -0.34 -3.14", "doubts": ["Some of these results are doubtful; see the notes after them."], "notes_on_the_results": {"doubts": ["The methods' moments differ by over 1 μB in the lone Mn and the pair at 1.85 Å. r²SCAN tends to overstate moments in metals, but any of them may also have missed its lowest state.", "In the lone Mn, the pair at 2.16 Å and the pair at 3.52 Å, r²SCAN magnetises the host throughout the cell, which may be its error, and which a larger cell would change.", "r²SCAN's binding energy is still +0.15 eV in the farthest form, so further shells, and the guests' periodic images, may matter too."]}, "run_times": ["a reference's energy against its size, by r²SCAN in VASP (1 atoms): 62 s on 32 vCPUs (AMD EPYC).", "a reference's energy against its size, by PBEsol in VASP (1 atoms): 46 s on 32 vCPUs (AMD EPYC).", "a reference's energy against its size, by RPBE in VASP (1 atoms): 48 s on 32 vCPUs (AMD EPYC).", "a relaxation by r²SCAN at the quick settings, in VASP, 9 runs (108 to 109 atoms): 2,053 to 26,039 s each on 32 vCPUs (AMD EPYC, Intel Xeon).", "the strained host, for its stiffness, by r²SCAN in VASP, 6 runs (1 atoms): 311 to 1,766 s each on 32 vCPUs (AMD EPYC).", "tests of the perfect cell for a distortion and a moment, by r²SCAN in VASP (108 atoms): 12,443 s on 32 vCPUs (AMD EPYC).", "a single point by r²SCAN at the final settings, and on a denser mesh with its density held, in VASP, 7 runs (108 to 109 atoms): 4,574 to 32,483 s each on 32 vCPUs (AMD EPYC, Intel Xeon).", "a search with the learned potential PET-MAD, 6 runs: 26 to 112 s each on 8 vCPUs (AMD EPYC, Intel Xeon).", "a single point by PBEsol at the final settings, in VASP, 6 runs (108 to 109 atoms): 833 to 7,929 s each on 32 vCPUs (AMD EPYC, Intel Xeon).", "a single point by RPBE at the final settings, in VASP, 6 runs (108 to 109 atoms): 966 to 8,856 s each on 32 vCPUs (AMD EPYC, Intel Xeon)."]}